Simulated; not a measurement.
{"formula": "MgTe2O5", "space_group": "Pbcn", "property": "point defect", "of": {"defect": "Al on Mg's site"}, "method": {"name": "r²SCAN supercell at one k-point, searched from several starting structures in PBEsol, corrected for its size, and set against HSE06's band edges", "program": "VASP 6.6.1, with our DFT code for the band edges and the permittivity, and pydefect 0.10.1 for the correction"}, "notes": ["Charges from +1 to −1 were calculated, in a supercell of 128 atoms whose images lie 12.9 Å apart. There, at one mean-value k-point, away from Γ, VASP relaxed eleven defect structures with PBEsol, and then, with r²SCAN, the best at each charge that the defect held. A relaxation stops, often at its first step in the second functional, once it is predicted to gain under 4 meV more in the first or 8 meV in the second, and that gain is counted. One that runs out of steps may have up to 50 meV left. The size correction (after Kumagai and Oba) uses a static permittivity of 8 to 21 by axis.", "The remaining notes are on the crystal's structure and ground state.", "The gap in r²SCAN is typically 20 to 30% too narrow, by our tests."], "caution": "Some of these results are doubtful; see the notes after them.", "structure": {"cell": {"a": 7.291, "b": 10.697, "c": 5.988}, "sites": [["Mg", "4c", 0, 0.0574, 0.25], ["Te", "8d", 0.1347, 0.3455, 0.009], ["O", "4c", 0, 0.4372, 0.25], ["O", "8d", 0.1485, 0.066, 0.5504], ["O", "8d", 0.1897, 0.2051, 0.1832]], "relaxed_in": "r²SCAN", "starting_structure": "a measured one from the Crystallography Open Database"}, "values": {"host_band_gap_eV": 3.37, "stable_charges": null, "transition_levels": [{"charges": "+1/0", "above_valence_band_eV": null, "below_conduction_band_eV": null}, {"charges": "0/-1", "above_valence_band_eV": null, "below_conduction_band_eV": null}], "formation_energy_with_fermi_level_at_valence_band_top_eV": {"+1": -0.75, "0": null, "-1": 4.41}, "formation_energy_with_fermi_level_in_mid_gap_eV": null, "growth_for_these_energies": {"favours_the_defect": "most", "chemical_potentials_from_elements_at_0_K_eV": {"Al": -5.96, "Mg": -4.98}, "in_equilibrium_with": ["the phases into which the crystal would decompose, in its place", "elemental Te", "solid TeO₂ from the Materials Project", "solid Mg₂Te₃O₈ from the Materials Project", "solid Al₂Te₄O₁₁ from the Materials Project"]}, "unpaired_electrons": {"+1": 0, "0": 1, "-1": 0}}, "ground_state": {"method": "r²SCAN", "program": "our DFT code", "energy_above_hull_meV_per_atom": 10, "magnetic_order": "none"}, "notes_on_the_results": {"notes": ["Aligned by the mean electrostatic potential, HSE06's valence-band top lies 0.41 eV below r²SCAN's, and its conduction-band bottom 0.24 eV above r²SCAN's, whose gap is 2.72 eV with the supercell's settings. These values leave out spin–orbit coupling, which narrows the ground state's gap by 0.05 eV. Unless it is said below, a deep level stays put while those edges move, so its depth changes by that edge's shift.", "The charges' crossing (+1/−1) lies 2.58 eV above the valence-band top.", "At a charge of +1, it has 6 O at 1.95 Å, where Mg had 6 O at 2.08 to 2.14 Å. At a charge of −1, it has 6 O at 1.92 to 1.97 Å, where Mg had 6 O at 2.08 to 2.14 Å. At a charge of 0 the defect has the localised electron. 48% of its orbital is on one Te, with 35% in all on four O nearby. The Te's 4 bonds to O, of 1.86 to 2.34 Å, lengthen by between 0.02 and 0.45 Å. The Te moves 0.54 Å relative to those neighbours. Another bond of 2.40 Å, between one O and one Te, shortens by 0.25 Å.", "These energies put the crystal 11 meV per atom above its competing phases of other formulas, which is within the functional's error, so it is taken as level with them, which narrows the chemical potentials' range or fixes them.", "The following capture's numbers are only for information, and aren't settled, since the energy of one of its two charges isn't. At a charge of 0 the defect can capture a hole from the valence-band top, which frees 2.31 eV. The atoms then move, by 7.7 amu^½ Å in mass-weighted distance, and give 2.02 eV to phonons, so the emission peaks at 0.29 eV. Of that relaxation, 0.27 eV is the correction for the cell's size, mostly for the ions' polarisation beyond it. The motion and its forces are only those within the cell. By the forces that set off that motion, the phonons' mean energy is 34 meV, and so the Huang–Rhys factor is 59. That makes the band 0.62 eV wide at half its height in the cold, and 0.81 eV at 300 K. The two states' parabolas cross 0.01 eV up, which is the classical barrier to capture without light. Any error in HSE06's gap passes into these energies.", "At a charge of −1 the extra electrons spread widely from each of the search's usual starting structures that settled in PBEsol, whose conduction band lies too low. So four distorted starting structures were relaxed again at a k-point where that band lies 0.18 eV higher. The lowest structure that kept those electrons localised was relaxed in r²SCAN at the usual k-point, and kept them there too.", "At a charge of 0 the electron is loosely trapped. In our tests such ones came out up to 1.1 eV deeper than in HSE06, so that charge's energy and levels aren't settled. That charge may be the lowest in mid-gap, so the energy there isn't settled.", "These numbers aren't settled, and are only for information. The charges that came out stable are +1, 0 and −1. With the Fermi level at the valence-band top, the formation energy came out at 1.56 eV at a charge of 0. A localised carrier's energy is from an orbital of the distorted cell without it, and moves with its band edge from r²SCAN to HSE06. Counted from the valence-band top, the runs put the level (+1/0) at 2.31 eV and the level (0/−1) at 2.85 eV. In mid-gap the formation energy came out at 0.93 eV.", "O₂ is taken as no richer than at 1000 K and 1 bar, and all else is at 0 K. With the Fermi level less than 0.75 eV above the valence-band top its energy is below zero, so it would form until it had pushed the Fermi level back.", "Only the nearest neighbours are listed, so longer bonds may be left out. HSE06 often makes so wide a gap too narrow, by a few tenths of an eV or, in the widest, by over 2 eV, so levels may lie further from one edge or both than is given, and one just inside the true gap may be missed. The edges' error also passes into the formation energies of charged states, and of those with a shallow or localised carrier."], "on_the_method": {"known_error": "Twenty donors' levels were 0.15 eV from measured ones on average, but the seven deeper than 0.1 eV were 0.4 off and the worst 1.4; formation energies were 0.5 eV off for Schottky and Frenkel pairs, nearly all in halides, and a like calculation of neutral oxygen vacancies was 0.8 eV off."}}, "run_times": {"this_property": ["Our DFT code, r²SCAN single point (32 atoms, 24 k-points): 17 s on 4 vCPUs (AMD EPYC).", "Our DFT code, HSE06 single point with band energies (32 atoms, 24 k-points, bands at 1 k-point): 3.0 min on 16 vCPUs (AMD EPYC).", "Our DFT code, r²SCAN single point with band energies (32 atoms, 54 k-points, bands at 4 k-points): 11 s on 16 vCPUs (AMD EPYC).", "Our DFT code, r²SCAN DFPT Γ-point phonons, permittivity and Born charges with their ground state (32 atoms, 36 k-points, further k-points of its own for the field's response): 3.0 min on 16 vCPUs (Intel Xeon).", "pydefect, finite-size charge corrections, 19 runs: 2 to 4 s each on 4 vCPUs, summing to 56 s.", "Its runs, timed or not, include those on the perfect crystal, and any on an element, but not those behind its hull of competing phases."]}}